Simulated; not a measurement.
{"formula": "BeO", "space_group": "P6_3mc", "property": "a dopant's or impurity's charge states, levels and formation energy", "of": {"defect": "Ca on Be's site"}, "series": ["Guests on Be's site in BeO (P6_3mc)", "Ca on Be's site in different crystals"], "results": {"r²SCAN": {"method": {"name": "r²SCAN supercell at one k-point, searched from several starting structures in PBEsol, corrected for its size, and set against HSE06's band edges, with the energies of the states that are stable or nearly so from a larger supercell of 224 atoms", "program": "VASP 6.6.1 for the supercells and the alignment of the band edges, and our DFT code for the host's permittivities, gap in HSE06 and competing phases, with our own scripts for the search, the relaxations and the size correction", "known_error": "As it's run here, against 16 measured levels of s and p elements on a site (12 in Si or Ge), this method was 0.09 eV off on average, or 7% of the gap (34% at worst), where guessing mid-gap is 31% off. That passed our mark. It gave no value for 2 more. The tests of the method as it's run here weren't blind: the calculation, and our rules for which values count, were refined after results on those cases had been seen, though nothing was fitted to them. Localised holes have come out as much as 0.8 eV too deep, which for Zn in Ga₂O₃ was 108% of the measured depth. Formation energies were checked only for 8 interstitial 3d metals in Si, and were 0.43 eV (16%) from measured ones on average, and mostly too low.", "formation_energies": "They are VASP's, all lowered by 0.20 eV, which is our DFT code's difference from it on single points at a charge of 0, each with its own elements. That is because VASP's PAW files here are lighter."}, "values": {"host_band_gap_in_HSE06_eV": 9.56, "stable_charges": [1, 0, -2], "transition_levels": [{"charges": "+1/0", "rests_on": "the carrier's orbital in the distorted cell without it, which avoids self-interaction", "above_valence_band_eV": 1.17, "below_conduction_band_eV": 8.39, "kind": "hole localised at the defect"}, {"charges": "0/-2", "above_valence_band_eV": 9.05, "below_conduction_band_eV": 0.52}], "formation_energy_with_fermi_level_at_valence_band_top_eV": {"+1": 2.68, "0": 3.85, "-1": 13.19, "-2": 21.95}, "formation_energy_with_fermi_level_in_mid_gap_eV": 3.85, "growth_for_these_energies": {"favours_the_defect": "most", "chemical_potentials_from_elements_at_0_K_eV": {"Ca": -5.31, "Be": -4.85}, "in_equilibrium_with": ["solid CaO from the Materials Project"]}, "unpaired_electrons": {"+1": 1, "0": 0, "-2": 0}, "capture_of_a_carrier": {"charge_before": 1, "captures": "electron", "zero_phonon_line_eV": 8.39, "relaxation_energy_eV": 1.49, "mean_phonon_energy_meV": 103, "huang_rhys_factor": 14.5, "classical_barrier_to_nonradiative_capture_eV": 8.02, "emission_peak_if_radiative_eV": 6.91, "emission_width_at_300_K_eV": 0.94}}, "bader_charges": {"method": "Bader's partition of r²SCAN's density in our DFT code, on VASP's structures and spins, in units of e. They are usually much smaller than formal charges.", "doubt": "For this defect, or for many in silicon, our DFT code warned of the partition, or left some electrons in basins without a nucleus. So all these charges may be far off.", "by_the_cell's_charge": {"0": {"guest": 1.48, "atom_that_it_replaces": 1.76, "nearest_neighbours": [{"element": "O", "count": 4, "mean_charge": -1.69, "in_the_perfect_crystal": -1.76}]}, "−2": {"guest": 1.36, "atom_that_it_replaces": 1.76, "nearest_neighbours": [{"element": "Be", "count": 2, "mean_charge": 1.69, "in_the_perfect_crystal": 1.76}, {"element": "O", "count": 4, "mean_charge": -1.7, "in_the_perfect_crystal": -1.76}]}}}, "second_code": {"method": "Our DFT code repeated the stable states in r²SCAN as single points on VASP's structures and spins, with its own PAW files and its own energies of the elements. It then searched each for a lower electronic state, with the spin free and the atoms held. The structures, the band edges, any change in a larger supercell and any hydrogen-like estimate are taken from the first calculation, so those aren't checked. For a localised carrier only the closed shell at its structure was repeated, since its energy is taken from that.", "levels_above_valence_band": {"(+1/0)": {"VASP_eV": 1.17, "dft_eV": 1.13, "difference_as_percent_of_the_gap": -0.5}, "(0/−2)": {"VASP_eV": 9.05, "dft_eV": 9.03, "difference_as_percent_of_the_gap": -0.2}}, "formation_energy_from_the_elements_in_mid_gap": {"VASP_eV": 3.59, "dft_eV": 3.39, "difference_as_percent": -5.5}, "search_by_charge": {"0": "It found no state more than 0.05 eV lower.", "−2": "It found no state more than 0.05 eV lower."}}, "g0w0": {"method": "Our DFT code ran G₀W₀ from r²SCAN, without spin–orbit coupling, on the host's own cell, with a k-mesh of 5×5×3, and on the defect's closed shells, with the supercell's 104 sites and one k-point. A closed shell's quasiparticle gives the level with the atoms held, and our own code corrects that for the cell's size, taking its charge as a point. VASP's energy of the relaxation that follows is added where an electron leaves, and subtracted where one arrives. A level that takes several electrons at once is the mean of its steps. These levels weren't converged in the cell's size or checked against measurements, and a d or f level can depend strongly on the functional from which G₀W₀ starts.", "host's_gap_eV": 11.27, "levels": {"(0/−2)": {"r²SCAN's_level_as_percent_of_HSE06's_gap": 95, "no_value_in_G₀W₀": "Some of the charge went to a band."}}}}, "HSE06": {"method": {"name": "HSE06 supercell at one k-point, with the atoms relaxed from where r²SCAN left them after a search in PBEsol, and corrected for its size, with r²SCAN's changes of energy in a larger supercell of 224 atoms", "program": "Our DFT code, after the semilocal runs in VASP 6.6.1, with our own scripts for the search, the relaxations and the size correction", "known_error": "As it's run here, against 18 measured levels of s and p elements on a site (13 in Si or Ge), this method was 0.08 eV off on average, or 9% of the gap (36% at worst), and mostly too high, where guessing mid-gap is 32% off. That passed our mark. The tests of the method as it's run here weren't blind: the calculation, and our rules for which values count, were refined after results on those cases had been seen, though nothing was fitted to them. It usually binds a localised hole less deeply than the study in r²SCAN does."}, "values": {"host_band_gap_eV": 9.56, "stable_charges": [1, 0, -2], "transition_levels": [{"charges": "+1/0", "above_valence_band_eV": 0.21, "below_conduction_band_eV": 9.36}, {"charges": "0/-2", "above_valence_band_eV": 8.88, "below_conduction_band_eV": 0.68}]}}, "DD-RSH-CAM": {"method": {"name": "DD-RSH-CAM supercell at one k-point, with the atoms relaxed from where r²SCAN left them after a search in PBEsol, and corrected for its size, with r²SCAN's changes of energy in a larger supercell of 224 atoms", "program": "Our DFT code, after the semilocal runs in VASP 6.6.1, with our own scripts for the search, the relaxations and the size correction", "known_error": "As it's run here, against 16 measured levels of s and p elements on a site (13 in Si or Ge), this method was 0.10 eV off on average, or 10% of the gap (42% at worst), and mostly too high, where guessing mid-gap is 31% off. That passed our mark. It gave no value for 2 more. The tests of the method as it's run here weren't blind: the calculation, and our rules for which values count, were refined after results on those cases had been seen, though nothing was fitted to them. Localised holes have come out over 1 eV too deep, which for Li in MgO is over 150% of the measured depth."}, "values": {"host_band_gap_eV": 11.66, "stable_charges": [1, 0, -2], "transition_levels": [{"charges": "+1/0", "above_valence_band_eV": 1.62, "below_conduction_band_eV": 10.05}, {"charges": "0/-2", "above_valence_band_eV": 10.38, "below_conduction_band_eV": 1.28}]}}}, "agreement": "The functionals r²SCAN, HSE06 and DD-RSH-CAM agree that this defect can turn positive (a donor level) or negative (an acceptor level), and that it is stable at a charge of +1, 0 and −2. A level counts here however deep it is, and needn't dope the crystal. Of the levels that can be compared, (+1/0) differs most: r²SCAN, HSE06 and DD-RSH-CAM put it 12%, 2% and 14% of the way up their gaps, and differ by 12% of the gap. These results aren't independent: the hybrids start from r²SCAN's structures and spins, or from each other's, and try no other charge, and r²SCAN takes HSE06's band edges.", "formation_energy_from_the_elements_in_mid_gap": {"about": "The guest comes from its element at 0 K, and any atom that it replaces returns to its own, so no compound limits their chemical potentials. The Fermi level is in the middle of HSE06's gap, and each method has its own lowest charge there. The elements have r²SCAN's structures and magnetic orders in each method, but for weak moments and moves worth under 0.05 eV, and any change that r²SCAN found in a larger supercell is added in each. Unless it's noted otherwise, the r²SCAN and rev-vdW-DF2 values are VASP's, shifted by our DFT code's difference from it on single points in r²SCAN. The HSE06 value comes from the same code and supercells as its levels, with no dispersion forces. The rev-vdW-DF2 value comes from single points in VASP on r²SCAN's structures and spins, at each charge within 0.5 eV of the lowest in r²SCAN. HSE06's and rev-vdW-DF2's formation energies haven't been checked against measurements.", "r²SCAN": {"program": "VASP, shifted towards our DFT code", "charge": 0, "energy_eV": 3.39}, "HSE06": {"program": "our DFT code", "charge": 0, "energy_eV": 3.42, "by_charge_with_fermi_level_at_valence_band_top_eV": {"+1": 3.21, "0": 3.42, "−2": 21.19}}, "rev-vdW-DF2": {"program": "VASP, shifted towards our DFT code", "charge": 0, "energy_eV": 3.37}, "agreement": {"on_the_sign": "they agree", "spread_eV": 0.05, "spread_as_percent_of_the_mean_size": 1}}, "explaining_quantities": {"about": "These are for the first supercell, and the charges that came out stable, except those whose energy is only an estimate. Each functional relaxes from the last one's structure, and stops once it's predicted to gain under 8 meV more (16 in r²SCAN, after its first step), so distances may be a few hundredths of an Å off its own minimum, or still the last one's. One k-point can split bonds that should be equal, by as much as 6% for a soft centre in a narrow gap, and so a splitting of that size doesn't show a real distortion. A guest's move off its site may be false too. Orbitals are Kohn–Sham ones at the supercell's one k-point, which misses the band edges, and count from that functional's own valence-band top with no correction for the cell's charge, so they aren't transition levels. The nearest atoms needn't all be bonded.", "host_band_edges_on_r²SCAN's_structure_with_the_mean_potentials_aligned": {"r²SCAN": {"valence_band_top_eV": 0.0, "conduction_band_bottom_eV": 8.57}, "HSE06": {"valence_band_top_eV": -0.89, "conduction_band_bottom_eV": 8.67}}, "host_static_permittivity_in_r²SCAN_principal_values": [6.7, 6.7, 7.5], "r²SCAN": {"moments_and_shares": "within VASP's atomic spheres", "nearest_atoms_of_the_replaced_atom_Å": {"O": [1.64, 1.64, 1.64, 1.65]}, "by_charge": {"+1": {"nearest_atoms_Å": {"O": [2.04, 2.05, 2.06, 2.07, 2.5]}, "guest_off_its_site_Å": 0.16, "largest_move_of_a_host_atom_Å": 0.59, "percent_of_the_trapped_carrier_on_the_guest": 7}, "0": {"nearest_atoms_Å": {"O": [2.05, 2.05, 2.05, 2.06]}, "guest_off_its_site_Å": 0.04, "largest_move_of_a_host_atom_Å": 0.42, "the_cell's_moment_μB": 0, "highest_filled_orbital": {"eV": 0.1, "percent_on_the_guest": 6}, "lowest_empty_orbital": {"eV": 8.82, "percent_on_the_guest": 75}}, "-2": {"nearest_atoms_Å": {"O": [2.06, 2.06, 2.06, 2.1], "Be": [2.41, 2.42]}, "guest_off_its_site_Å": 0.16, "largest_move_of_a_host_atom_Å": 0.49, "the_cell's_moment_μB": 0, "highest_filled_orbital": {"eV": 5.82, "percent_on_the_guest": 9}, "lowest_empty_orbital": {"eV": 8.91, "percent_on_the_guest": 71}}}}, "HSE06": {"moments_and_shares": "Hirshfeld's and Voronoi's, in our DFT code", "nearest_atoms_of_the_replaced_atom_Å": {"O": [1.64, 1.64, 1.64, 1.65]}, "by_charge": {"+1": {"nearest_atoms_Å": {"O": [2.04, 2.05, 2.06, 2.07, 2.5]}, "guest_off_its_site_Å": 0.16, "largest_move_of_a_host_atom_Å": 0.59, "the_cell's_moment_μB": 1, "moment_on_the_guest_μB": 0.04, "highest_filled_orbital": {"eV": -0.17, "percent_on_the_guest": 3}, "lowest_empty_orbital": {"eV": 1.6, "percent_on_the_guest": 5}}, "0": {"nearest_atoms_Å": {"O": [2.02, 2.03, 2.03, 2.05]}, "guest_off_its_site_Å": 0.04, "largest_move_of_a_host_atom_Å": 0.41, "the_cell's_moment_μB": 0, "highest_filled_orbital": {"eV": 0.02, "percent_on_the_guest": 4}, "lowest_empty_orbital": {"eV": 9.99, "percent_on_the_guest": 3}}, "-2": {"nearest_atoms_Å": {"O": [2.05, 2.05, 2.05, 2.09], "Be": [2.41, 2.42]}, "guest_off_its_site_Å": 0.15, "largest_move_of_a_host_atom_Å": 0.49, "the_cell's_moment_μB": 0, "highest_filled_orbital": {"eV": 6.11, "percent_on_the_guest": 7}, "lowest_empty_orbital": {"eV": 10.02, "percent_on_the_guest": 4}}}}, "DD-RSH-CAM": {"moments_and_shares": "Hirshfeld's and Voronoi's, in our DFT code", "nearest_atoms_of_the_replaced_atom_Å": {"O": [1.64, 1.64, 1.64, 1.65]}, "by_charge": {"+1": {"nearest_atoms_Å": {"O": [2.03, 2.04, 2.06, 2.07, 2.51]}, "guest_off_its_site_Å": 0.14, "largest_move_of_a_host_atom_Å": 0.55, "the_cell's_moment_μB": 1, "moment_on_the_guest_μB": 0.05, "highest_filled_orbital": {"eV": -0.23, "percent_on_the_guest": 2}, "lowest_empty_orbital": {"eV": 4.51, "percent_on_the_guest": 8}}, "0": {"nearest_atoms_Å": {"O": [2.04, 2.04, 2.04, 2.06]}, "guest_off_its_site_Å": 0.04, "largest_move_of_a_host_atom_Å": 0.42, "the_cell's_moment_μB": 0, "highest_filled_orbital": {"eV": -0.06, "percent_on_the_guest": 3}, "lowest_empty_orbital": {"eV": 12.13, "percent_on_the_guest": 3}}, "-2": {"nearest_atoms_Å": {"O": [2.04, 2.05, 2.06, 2.09], "Be": [2.42, 2.43]}, "guest_off_its_site_Å": 0.14, "largest_move_of_a_host_atom_Å": 0.49, "the_cell's_moment_μB": 0, "highest_filled_orbital": {"eV": 6.66, "percent_on_the_guest": 6}, "lowest_empty_orbital": {"eV": 12.16, "percent_on_the_guest": 3}}}}}, "structure": {"host": {"relaxed_in": "r²SCAN", "relaxed_by": "our DFT code", "cell": {"a": 2.691, "c": 4.371}, "sites": [["Be", "2b", "1/3", "2/3", 0], ["O", "2b", "1/3", "2/3", 0.3777]], "starting_structure": "a measured one from the Crystallography Open Database"}, "defect_in_r²SCAN": {"supercell_vectors_Å": [[6.727, 6.991, 0.0], [-2.691, 9.321, 0.0], [4.036, 2.33, 8.741]], "the_16_nearest_atoms_from_the_guest_by_charge_Å": {"+1": [["O", -1.64, -1.1, -0.54], ["O", 1.66, -1.08, -0.54], ["O", 0.03, -0.14, 2.06], ["O", 0.09, 1.99, -0.58], ["O", 0.02, -0.09, -2.5], ["Be", -1.42, -0.97, -2.12], ["Be", 0.04, 1.55, -2.27], ["Be", 1.52, 2.29, 0.15], ["Be", 1.47, -0.96, -2.13], ["Be", -2.76, -0.17, 0.08], ["Be", -1.4, 2.38, 0.12], ["Be", 0.03, 1.43, 2.39], ["Be", 2.82, -0.19, 0.09], ["Be", -1.34, -0.93, 2.36], ["Be", 1.42, -2.51, 0.09], ["Be", -1.4, -2.53, 0.09]], "0": [["O", -0.01, 1.95, -0.62], ["O", 1.69, -0.97, -0.63], ["O", -1.69, -0.97, -0.62], ["O", -0.01, 0.0, 2.06], ["O", -0.01, 0.0, -2.58], ["Be", -1.45, -0.82, -2.18], ["Be", -0.01, 1.67, -2.19], ["Be", 1.43, -0.83, -2.2], ["Be", 1.41, -2.39, 0.02], ["Be", 1.36, 2.43, 0.02], ["Be", 2.79, -0.04, 0.02], ["Be", -2.79, -0.02, 0.02], ["Be", -1.45, -2.39, 0.02], ["Be", -1.36, 2.45, 0.02], ["Be", 1.36, -0.79, 2.33], ["Be", -1.38, -0.78, 2.33]], "-2": [["O", -1.78, -0.93, -0.45], ["O", 1.78, -0.93, -0.44], ["O", 0.01, 2.0, -0.52], ["O", 0.0, 0.05, 2.1], ["Be", -1.07, -0.95, -1.94], ["Be", 1.08, -0.96, -1.95], ["O", 0.0, 0.27, -2.63], ["Be", 1.41, -2.34, 0.15], ["Be", -1.45, -2.34, 0.15], ["Be", 0.0, 1.77, -2.12], ["Be", -2.81, 0.03, 0.13], ["Be", 1.36, 2.47, 0.12], ["Be", 2.82, 0.02, 0.14], ["Be", -1.34, 2.49, 0.12], ["Be", 1.36, -0.73, 2.41], ["Be", -1.37, -0.72, 2.41]]}}}, "notes": {"on all the methods": ["Charges from +2 to −2 were calculated, in a supercell of 104 atoms whose images lie 9.7 Å apart. There, at one mean-value k-point, away from Γ, VASP relaxed 52 defect structures with PBEsol, and then, with r²SCAN, the best at each charge that the defect held. A relaxation stops, often at its first step in the second functional, once it is predicted to gain under 4 meV more in the first or 8 meV in the second (16 after its first step), and that gain is counted. One that runs out of steps may have up to 50 meV left. The size correction (after Kumagai and Oba) uses a static permittivity of 6.7 to 7.5 by axis. Of the structures in PBEsol, 28 began from random distortions, at charges of 0, −1 and −2. Where PBEsol left other forms near the best there, the lowest few were relaxed in r²SCAN too. Last, two in PBEsol began from the best structure of a nearby charge. That stage found no clearly lower state that is counted.", "An electron that might trap itself beside it wasn't sought.", "This Ca has its usual valence at a charge of 0, so at −2 the last electrons may be trapped on the host's atoms beside it.", "Only the nearest neighbours are listed, so longer bonds may be left out.", "Every value leaves out spin–orbit coupling, which in r²SCAN hardly changes the host's gap.", "The host was relaxed with its symmetry kept. On a coarser k-mesh that both codes took, VASP's gap with the supercell's PAW files differs from our DFT code's in HSE06 by +0.000 eV (+0.0%), and in DD-RSH-CAM by −0.006 eV (−0.1%).", "DD-RSH-CAM's share of exact exchange comes from the electronic permittivity in r²SCAN, and wasn't made self-consistent. Fitted to the screening in the random-phase approximation on r²SCAN's bands, its inverse range is 1.55 Å⁻¹.", "The search can still miss a lower structure. In 91 settled defects of a random sample, twelve further random starting structures at each charge that they held lowered the least energy at some Fermi level by over 0.1 eV in 11, in r²SCAN's first supercell. The median of those falls was 0.4 eV (17% of the gap), and the largest 1.9 eV. Counting unstable charges too, 27 of 424 states fell by over 0.1 eV. This record's values include no such further random structures.", "To scale any error here, 0.1 eV is 1% of this crystal's gap in HSE06. The tests and other runs of ours that the methods' notes cite mostly used earlier builds of the programs."], "on r²SCAN": ["Aligned by the mean electrostatic potential, HSE06's valence-band top lies 0.89 eV below r²SCAN's, and its conduction-band bottom 0.10 eV above r²SCAN's, whose gap is 8.57 eV with the supercell's settings. Unless it is said below, a deep level stays put while those edges move, so its depth changes by that edge's shift.", "With r²SCAN, VASP also relaxed the states that are stable or nearly so in a larger supercell, of 224 atoms whose images lie 12.5 Å apart, and corrected them likewise. That changed their energies by −0.07 eV at +1 with the hole trapped, −0.11 eV at +1 with the hole trapped in another way, −0.15 eV at 0, −0.20 eV at −1 and −0.26 eV at −2. The results include those changes, while the structures and the relaxation that follows a capture are the first cell's. Any other charge takes the change of the nearest one that was repeated without a trapped carrier. Counting from the valence-band top, the first cell alone gave (+1/0) at 1.25 eV; (0/−2) at 9.10 eV. A still larger cell might move the formation energy by up to as much again, either way.", "At the level (+1/0) the hole is localised on a single O (one with 3 Be and 1 Ca neighbours). Its energy is taken from the orbital that it empties, in the distorted cell with that orbital filled, since r²SCAN would spread it out, and moves with the valence-band top from r²SCAN to HSE06. The level (0/−2) takes more than one electron at once (negative U), and there the charge −1 lies 0.29 eV higher.", "At a charge of 0, it has 4 O at 2.05 Å, where Be had 4 O at 1.64 Å. At a charge of −2, it has 4 O at 2.06 to 2.10 Å and 2 Be at 2.42 Å, where Be had 4 O at 1.64 Å. At a charge of +1 the defect has the localised hole. 57% of its orbital is on one O, with 22% on another O and 7% on one Ca nearby. The first O's 3 bonds to Be, of 1.59 Å, lengthen by between 0.05 and 0.15 Å, and its bond to Ca, of 2.05 Å, lengthens by 0.03 Å.", "At a charge of +1 the defect can capture an electron from the conduction-band bottom, which frees 8.39 eV. The atoms then move, by 1.6 amu^½ Å in mass-weighted distance, and give 1.49 eV to phonons, so the emission peaks at 6.91 eV. Of that relaxation, 0.43 eV is the correction for the cell's size, mostly for the ions' polarisation beyond it. The motion and its forces are only those within the cell. By the forces that set off that motion, the phonons' mean energy is 103 meV, and so the Huang–Rhys factor is 14. That makes the band 0.92 eV wide at half its height in the cold, and 0.94 eV at 300 K. The two states' parabolas cross 8.0 eV up, which is the classical barrier to capture without light. Any error in HSE06's gap passes into these energies. Stiff modes rule the phonons' mean energy, so the Huang–Rhys factor is a lower bound. In our tests of an earlier version of this method in GaN, emission peaks were 0.15 to 0.9 eV too low, or 4 to 26% of its gap.", "By this method a hole also traps itself in the perfect crystal, by 0.62 eV, so no more than the rest of its depth binds it to the defect.", "With the Fermi level at the valence-band top, the formation energy is 5.30 eV at a charge of +2. By these runs that charge is never stable, and in a larger cell the defect may not keep it.", "O₂ is taken as no richer than at 1000 K and 1 bar, and all else is at 0 K.", "The supercell's shape and volume were held, and the strain around this Ca reaches its images, so the formation energies may be too high or too low.", "HSE06 often makes so wide a gap too narrow, by a few tenths of an eV or, in the widest, by over 2 eV, so levels may lie further from one edge or both than is given, and one just inside the true gap may be missed. The edges' error also passes into the formation energies of charged states, and of those with a shallow or localised carrier.", "The chemical potentials rest on energies at 0 K in r²SCAN, by our DFT code, of the elements, the host and any competing phases, each relaxed within its symmetry and searched for lower magnetic states in small cells. Those phases were picked from lists of known and predicted crystals by earlier calculations and learned potentials' estimates, so one may have been missed. Unmeasured cells that seem to be only the host with a little of the guest weren't counted.", "The formation energy depends only on the difference between the two chemical potentials, and other pairs may give the same.", "Between the charges 0 and −2 this Ca's Bader charge changes by only 0.12 e, so the carriers that make that difference probably lie mostly on the host's atoms."], "on HSE06": ["Our DFT code then relaxed the perfect cell and six of the defect's structures in HSE06, on the same lattice. The perfect cell's atoms hardly moved. The valence-band top and the gap of 9.56 eV are HSE06's by our DFT code for the crystal's own cell, whose atoms were relaxed likewise, but on a k-mesh and with its symmetry kept. That hardly changed the gap.", "At each structure's end our DFT code searched for a lower electronic state, with the net spin free. The atoms were held in that search, so it can miss a state that is lower only once they have moved. For the states that count it found none more than 0.03 eV lower.", "With r²SCAN, VASP also relaxed the states that are stable or nearly so in a larger supercell, of 224 atoms whose images lie 12.5 Å apart, and corrected them likewise. That changed their energies by −0.07 eV at +1, −0.15 eV at 0, −0.20 eV at −1 and −0.26 eV at −2. HSE06 wasn't run in that cell, and its energies at those charges are given the same changes. Any other charge takes the change of the nearest one that was repeated without a trapped carrier. Where its own hole is spread and not trapped, that state takes the change of the one without it.", "As the Fermi level rises through the gap, the defect's charge goes from +1 to 0, then −2. (+1/0) lies 0.21 eV above the valence-band top and 9.36 eV below the conduction-band bottom. (0/−2) lies 8.88 eV above the valence-band top and 0.68 eV below the conduction-band bottom. It takes more than one electron at once (negative U), and there the charge −1 lies 0.40 eV higher.", "Counting from the valence-band top, the study from r²SCAN's energies, in the same gap, has (+1/0) at 1.17 eV; (0/−2) at 9.05 eV. That study's energy at a charge of +1 isn't plain r²SCAN's, whose self-interaction tends to spread a carrier. The trapped hole's energy is taken from its orbital, as calculated in the same structure without that carrier.", "At a charge of 0, it has 4 O at 2.02 to 2.05 Å, where Be had 4 O at 1.64 Å. At a charge of +1, with one unpaired electron and 81% of the atoms' spin on two O, it has 4 O at 2.04 to 2.07 Å, where Be had 4 O at 1.64 Å. At a charge of −2, it has 4 O at 2.05 to 2.09 Å and 2 Be at 2.42 Å, where Be had 4 O at 1.64 Å.", "The defect's own relaxation in HSE06 gained 0.04 eV at +2, 0.01 eV at +1, 0.00 eV at 0, 0.01 eV at −1 and 0.01 eV at −2. With self-interaction taken out, the study in r²SCAN traps a hole 1.17 eV from the valence-band top, at a charge of +1. Methods can differ by half an eV or more on such a carrier, even on one structure.", "The following capture's numbers are only for information, and aren't settled, since one of its two states isn't counted as stable. At a charge of −2 the defect can capture a hole from the valence-band top, which frees 8.48 eV. The atoms then move, by 1.7 amu^½ Å in mass-weighted distance, and give 2.15 eV to phonons, so the emission peaks at 6.33 eV. Of that relaxation, 0.33 eV is the correction for the cell's size, mostly for the ions' polarisation beyond it. The motion and its forces are only those within the cell. By the forces that set off that motion, the phonons' mean energy is 100 meV, and so the Huang–Rhys factor is 21. That makes the band 1.09 eV wide at half its height in the cold, and 1.12 eV at 300 K. The two states' parabolas cross 4.6 eV up, which is the classical barrier to capture without light. Any error in HSE06's gap passes into these energies. This capture is at the level (−1/−2), 8.48 eV above the valence-band top and 1.09 eV below the conduction-band bottom. That isn't among the levels above, since the state at a charge of −1 misses being stable by 0.40 eV where it comes nearest. In that state, with one unpaired electron and 60% of the atoms' spin on one Ca, three Be and one O, it has 4 O at 2.04 to 2.10 Å, where Be had 4 O at 1.64 Å.", "HSE06 often makes so wide a gap too narrow, by a few tenths of an eV or, in the widest, by over 2 eV, so levels may lie further from one edge or both than is given, and one just inside the true gap may be missed.", "The search can miss holes that are trapped on separate anions, and the hybrid was given a further start for them only where its notes say so, on one choice of atoms. So a state with several holes may lie lower than any here, by some tenths of an eV or more, which would move or add levels on the valence band's side."], "on DD-RSH-CAM": ["Our DFT code then relaxed the perfect cell and six of the defect's structures in DD-RSH-CAM, on the same lattice. The perfect cell's atoms hardly moved. The valence-band top and the gap of 11.66 eV are DD-RSH-CAM's by our DFT code for the crystal's own cell, whose atoms were relaxed likewise, but on a k-mesh and with its symmetry kept. That narrowed the gap by 0.01 eV. DD-RSH-CAM's share of exact exchange falls from 100% at short range to 34% at long range, which is the inverse of the crystal's electronic permittivity, and is half way between at 0.3 Å.", "At each structure's end our DFT code searched for a lower electronic state, with the net spin free. The atoms were held in that search, so it can miss a state that is lower only once they have moved. For the states that count it found none more than 0.03 eV lower.", "With r²SCAN, VASP also relaxed the states that are stable or nearly so in a larger supercell, of 224 atoms whose images lie 12.5 Å apart, and corrected them likewise. That changed their energies by −0.07 eV at +1, −0.15 eV at 0, −0.20 eV at −1 and −0.26 eV at −2. DD-RSH-CAM wasn't run in that cell, and its energies at those charges are given the same changes. Any other charge takes the change of the nearest one that was repeated without a trapped carrier. Where its own hole is spread and not trapped, that state takes the change of the one without it.", "As the Fermi level rises through the gap, the defect's charge goes from +1 to 0, then −2. (+1/0) lies 1.62 eV above the valence-band top and 10.05 eV below the conduction-band bottom. (0/−2) lies 10.38 eV above the valence-band top and 1.28 eV below the conduction-band bottom. It takes more than one electron at once (negative U), and there the charge −1 lies 0.45 eV higher.", "Counting from the valence-band top, the study from r²SCAN's energies, in HSE06's gap of 9.6 eV, has (+1/0) at 1.17 eV; (0/−2) at 9.05 eV. That puts (+1/0) 8.39 eV and (0/−2) 0.52 eV below HSE06's conduction-band bottom. That study's energy at a charge of +1 isn't plain r²SCAN's, whose self-interaction tends to spread a carrier. The trapped hole's energy is taken from its orbital, as calculated in the same structure without that carrier.", "At a charge of 0, it has 4 O at 2.05 Å, where Be had 4 O at 1.64 Å. At a charge of +1, with one unpaired electron and 77% of the atoms' spin on one O, it has 4 O at 2.03 to 2.07 Å, where Be had 4 O at 1.64 Å. At a charge of −2, it has 4 O at 2.04 to 2.09 Å and 2 Be at 2.42 Å, where Be had 4 O at 1.64 Å.", "At a charge of +2 it can rearrange, but the best such structure that was found misses being stable by 0.23 eV where it comes nearest: it has 6 O at 2.00 to 2.39 Å and 1 Be at 2.30 Å, where Be had 4 O at 1.64 Å, and lies 0.9 Å off the site, and 2 O atoms have moved 0.7 to 0.9 Å off their sites, and two O have formed a bond of 1.44 Å.", "The defect's own relaxation in DD-RSH-CAM gained 0.10 eV at +2, 0.08 eV at +1, 0.01 eV at 0, 0.02 eV at −1 and 0.03 eV at −2. With self-interaction taken out, the study in r²SCAN traps a hole 1.17 eV from the valence-band top, at a charge of +1. Methods can differ by half an eV or more on such a carrier, even on one structure.", "The following capture's numbers are only for information, and aren't settled, since one of its two states isn't counted as stable. At a charge of −2 the defect can capture a hole from the valence-band top, which frees 9.93 eV. The atoms then move, by 1.8 amu^½ Å in mass-weighted distance, and give 2.24 eV to phonons, so the emission peaks at 7.69 eV. Of that relaxation, 0.33 eV is the correction for the cell's size, mostly for the ions' polarisation beyond it. The motion and its forces are only those within the cell. By the forces that set off that motion, the phonons' mean energy is 104 meV, and so the Huang–Rhys factor is 22. That makes the band 1.14 eV wide at half its height in the cold, and 1.16 eV at 300 K. The two states' parabolas cross 6.6 eV up, which is the classical barrier to capture without light. Any error in DD-RSH-CAM's gap passes into these energies. This capture is at the level (−1/−2), 9.93 eV above the valence-band top and 1.73 eV below the conduction-band bottom. That isn't among the levels above, since the state at a charge of −1 misses being stable by 0.45 eV where it comes nearest. In that state, with one unpaired electron and 60% of the atoms' spin on one Ca, three Be and one O, it has 4 O at 2.04 to 2.11 Å, where Be had 4 O at 1.64 Å.", "In our tests on oxides of Zn, Cd or main-group metals, DD-RSH-CAM's gap was usually wider than the measured one, in nine of them by 0.7 eV on average. So this gap may be too wide, and levels may lie nearer one edge or both than is given.", "The search can miss holes that are trapped on separate anions, and the hybrid was given a further start for them only where its notes say so, on one choice of atoms. So a state with several holes may lie lower than any here, by some tenths of an eV or more, which would move or add levels on the valence band's side."]}, "run_times": ["HSE06 single point, with a search for lower states, in our DFT code, 2 runs (104 atoms): 123 to 447 s each on 8 vCPUs (AMD EPYC, Intel Xeon).", "HSE06 relaxation, with a search for lower states, in our DFT code, 7 runs (104 atoms): 61 to 1,671 s each on 8 vCPUs (AMD EPYC, Intel Xeon).", "HSE06 band edges of the host in our DFT code, 2 runs (4 atoms): 5 to 6 s each on 16 vCPUs (AMD EPYC).", "HSE06 relaxation of the host's own cell in our DFT code (4 atoms): 7 s on 8 vCPUs (AMD EPYC).", "DD-RSH-CAM single point, with a search for lower states, in our DFT code, 2 runs (104 atoms): 230 to 954 s each on 8 vCPUs (AMD EPYC, Intel Xeon).", "DD-RSH-CAM relaxation, with a search for lower states, in our DFT code, 7 runs (104 atoms): 119 to 2,903 s each on 8 vCPUs (AMD EPYC, Intel Xeon).", "DD-RSH-CAM band edges of the host in our DFT code (4 atoms): 6 s on 16 vCPUs (AMD EPYC).", "DD-RSH-CAM relaxation of the host's own cell in our DFT code (4 atoms): 14 s on 8 vCPUs (AMD EPYC).", "DD-RSH-CAM band edges of the host in our DFT code (4 atoms): 28 s on 8 vCPUs (Intel Xeon).", "HSE06 single point of a reference in our DFT code, 2 runs (1 to 2 atoms): 10 to 13 s each on 8 vCPUs (AMD EPYC).", "r²SCAN single point, with a search for lower states, in our DFT code, 4 runs (104 atoms): 57 to 68 s each on 8 vCPUs (AMD EPYC, Intel Xeon).", "r²SCAN single point of a reference in our DFT code, 2 runs (1 to 2 atoms): 3 s each on 8 vCPUs (AMD EPYC).", "G₀W₀ of the host in our DFT code (4 atoms): 12 s on 16 vCPUs (Intel Xeon).", "G₀W₀ of a doped supercell in our DFT code, 2 runs (104 atoms): 94 to 112 s each on 16 vCPUs (AMD EPYC, Intel Xeon)."]}